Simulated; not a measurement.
{"formula": "Zr2CuN", "space_group": "Cmcm", "property": "Bader charges", "method": {"name": "r²SCAN, with Bader's analysis of the density", "program": "our DFT code", "known_error": "In our tests on over 100 crystals, our DFT code's and VASP's mean charges of an element differed by 0.01 e in the median, and by about 0.3 e at most, in perchlorates, where our DFT code's match a calculation with all the electrons."}, "notes": ["Sites are numbered by element in the order of the structure's list, and are given only where an element's atoms differ by 0.05 e or more.", "A Bader charge is not an oxidation state: in a salt it's usually smaller, and in an alloy it also counts how the atoms share the space.", "Our own script averages the atoms' charges, and gives any maximum of the density on a bond between two like atoms of a non-metal or metalloid to those atoms.", "Electrons between the atoms, as in an electride, count as an atom's unless the density has a maximum there."], "values": {"mean_charges_e": {"Zr": 1.53, "Cu": -1.08, "N": -1.98}, "charges_of_unlike_sites_e": {"Zr1": 1.58, "Zr2": 1.48}, "mean_basin_volumes_Å3": {"Zr": 14.4, "Cu": 18.9, "N": 12.2}}, "structure": {"cell": {"a": 3.247, "b": 16.5, "c": 4.465}, "sites": [["Zr", "4c", 0, 0.0983, 0.25], ["Zr", "4c", 0, 0.2902, 0.25], ["Cu", "4c", 0, 0.46, 0.25], ["N", "4c", 0, 0.6948, 0.25]], "relaxed_in": "r²SCAN", "starting_structure": "a calculated one from the Alexandria database"}, "ground_state": {"method": "r²SCAN", "program": "our DFT code", "energy_above_hull_meV_per_atom": 36, "magnetic_order": "none"}, "run_times": {"this_property": ["Our DFT code, r²SCAN single point with Bader charges (8 atoms, 720 k-points): 30 s on 4 vCPUs (AMD EPYC)."]}}